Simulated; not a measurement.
{"formula": "Ag6Te2Se", "space_group": "C2/m", "property": "Seebeck coefficient against doping and temperature", "of": {"carriers": "electrons"}, "method": {"name": "Boltzmann equation at a constant relaxation time, on r²SCAN's bands with spin–orbit coupling", "program": "The DFT code and BoltzTraP2 26.3.1", "known_error": "In our tests on six undoped semimetals at 300 K, it had the wrong sign in four, and missed the measured coefficients by 9 to 177 μV/K. In later tests with the DFT code on ScAs and WSi₂, whose bands overlap by over 1 eV, it had the right signs, and missed their small coefficients by up to 7 μV/K. In our tests on 18 doped crystals with gaps under 1 eV in r²SCAN, it missed 76 measured coefficients by 24 μV/K in the median, and nine in ten by under 100."}, "notes": ["BoltzTraP2 interpolated the bands from 554 k-points that symmetry leaves distinct, and misses further points near the edges by about 1 meV.", "The undoped values hang on the gap, and the coefficient above all on the assumption that electrons and holes have the same relaxation time.", "Each mass is that of one parabolic band with as many electrons and the same conductivity or Seebeck coefficient. Those are of the electrons alone, and count the undoped crystal's own among them.", "The values without an axis are for grains of all orientations side by side. In so low a symmetry the axes are the conductivity's principal ones, which are found anew at each doping and temperature.", "While one sign of carrier conducts, the coefficient depends on how the relaxation time changes with energy, and not on its length. The second set of values has scattering in proportion to the density of states, which in doped crystals missed measurements by more, nearly always falling short, and sometimes had the wrong sign.", "Doping only moves the Fermi level in the static crystal's bands, which is crude at 10²¹ per cm³. Phonon drag and polarons are left out, and whether the crystal can be so doped or so heated isn't calculated.", "The remaining notes are on the crystal's structure and ground state.", "r²SCAN puts Cu's and Ag's filled d levels too high, so such a compound's gap is typically 0.6 to 1.1 eV too narrow, and can close."], "caution": "Some of these results are doubtful; see the notes after them.", "values": {"net_doping_per_cm3": [1e+18, 1e+19, 1e+20, 1e+21], "seebeck_coefficient_microvolt_per_K": {"300 K": [-119, -120, -34, null], "600 K": [-62, -107, -81, null], "900 K": [-52, -78, -129, null]}, "seebeck_coefficient_with_scattering_by_density_of_states_microvolt_per_K": {"300 K": [-81, -56, -3, null], "600 K": [-93, -87, -14, null], "900 K": [-88, -84, -32, null]}, "seebeck_coefficient_by_axis_microvolt_per_K": {"best conducting": {"300 K": [-110, -117, -29, null], "600 K": [-51, -97, -68, null], "900 K": [-33, -58, -110, null]}, "second": {"300 K": [-157, -131, -32, null], "600 K": [-87, -123, -76, null], "900 K": [-71, -92, -120, null]}, "third": {"300 K": [-85, -104, -46, null], "600 K": [-41, -98, -113, null], "900 K": [-61, -94, -174, null]}}, "conductivity_over_relaxation_time_1e18_per_ohm_m_s": {"300 K": [0.48, 1.6, 10, null], "600 K": [1.8, 2.3, 10, null], "900 K": [3.8, 4.1, 10, null]}, "conductivity_over_relaxation_time_by_axis_1e18_per_ohm_m_s": {"best conducting": {"300 K": [0.67, 2.2, 13, null], "600 K": [2.5, 3.1, 12, null], "900 K": [4.9, 5.2, 12, null]}, "second": {"300 K": [0.45, 1.8, 12, null], "600 K": [2.0, 2.6, 12, null], "900 K": [4.1, 4.5, 11, null]}, "third": {"300 K": [0.32, 0.9, 6.3, null], "600 K": [1.1, 1.3, 6.7, null], "900 K": [2.4, 2.6, 7.3, null]}}, "undoped_seebeck_coefficient_microvolt_per_K": {"300 K": -75, "600 K": -55, "900 K": -49}, "undoped_seebeck_coefficient_with_scattering_by_density_of_states_microvolt_per_K": {"300 K": -83, "600 K": -93, "900 K": -88}, "undoped_seebeck_coefficient_by_axis_microvolt_per_K": {"best conducting": {"300 K": -63, "600 K": -43, "900 K": -29}, "second": {"300 K": -119, "600 K": -81, "900 K": -68}, "third": {"300 K": -42, "600 K": -33, "900 K": -57}}, "undoped_conductivity_over_relaxation_time_1e18_per_ohm_m_s": {"300 K": 0.41, "600 K": 1.8, "900 K": 3.8}, "undoped_conductivity_over_relaxation_time_by_axis_1e18_per_ohm_m_s": {"best conducting": {"300 K": 0.58, "600 K": 2.4, "900 K": 4.9}, "second": {"300 K": 0.37, "600 K": 1.9, "900 K": 4.1}, "third": {"300 K": 0.28, "600 K": 1.1, "900 K": 2.4}}, "undoped_carriers_of_each_sign_per_cm3": {"300 K": 1.4e+18, "600 K": 9.3e+18, "900 K": 2.3e+19}, "fermi_level_above_the_conduction_band_bottom_eV": {"300 K": [0.01, 0.08, 0.3, null], "600 K": [0.04, 0.07, 0.28, null], "900 K": [0.06, 0.08, 0.25, null]}, "conductivity_mass_in_electron_masses": {"300 K": [0.14, 0.17, 0.27, null], "600 K": [0.2, 0.21, 0.28, null], "900 K": [0.24, 0.24, 0.29, null]}, "seebeck_mass_in_electron_masses": {"300 K": [0.18, 0.22, 0.24, null], "600 K": [0.22, 0.23, 0.31, null], "900 K": [0.28, 0.28, 0.39, null]}, "highest_power_factor_over_relaxation_time_1e10_W_per_m_K2_s": {"300 K": 6.2, "600 K": 24, "900 K": 48}, "doping_at_that_power_factor_per_cm3": {"300 K": 3e+20, "600 K": 4e+20, "900 K": 5e+20}, "seebeck_coefficient_at_that_power_factor_microvolt_per_K": {"300 K": -47, "600 K": -87, "900 K": -113}, "with_a_coefficient_of_at_least_100_microvolt_per_K": {"highest_power_factor_over_relaxation_time_1e10_W_per_m_K2_s": {"300 K": 2.4, "600 K": 5.5}, "doping_at_that_power_factor_per_cm3": {"300 K": 1e+19, "600 K": 4e+19}, "seebeck_coefficient_at_that_power_factor_microvolt_per_K": {"300 K": -113, "600 K": -101}}, "gap_of_these_bands_eV": 0.03}, "structure": {"cell": {"a": 14.852, "b": 6.236, "c": 4.807, "beta": 107.61}, "sites": [["Ag", "4g", 0, 0.2439, 0], ["Ag", "8j", 0.1613, 0.2377, 0.7622], ["Te", "4i", 0.3314, 0, 0.7487], ["Se", "2c", 0, 0, 0.5]], "relaxed_in": "r²SCAN", "starting_structure": "a calculated one from the Alexandria database"}, "ground_state": {"method": "r²SCAN", "program": "dft", "energy_above_hull_meV_per_atom": 32, "magnetic_order": "none"}, "notes_on_the_results": {"notes": ["The undoped crystal's own electrons and holes change the coefficient by 10 μV/K or more up to 10¹⁸ per cm³ at 300 K, up to 10¹⁹ at 600 K and up to 10¹⁹ at 900 K, and the second set's often at heavier doping and lower temperature too. Those values hang on the gap, and on giving electrons and holes the same relaxation time. r²SCAN usually makes a gap too narrow. HSE06 gives these bands a gap of 0.07 eV.", "The bands have a gap of 0.03 eV, against a gap or overlap of under 0.05 eV without spin–orbit coupling. A narrow gap or an overlap can change much with the method, and these results with it.", "Within 0.3 eV of their bottom, the conduction bands have minima at a point near k = (0.06, 0, −0.08) (2 valleys). Here k is in the reciprocal axes of the conventional cell. Valleys with a barrier of under 15 meV between them count as one.", "If the real crystal has a gap, even HSE06 may leave it too narrow or closed, since the structure was relaxed without one, which can move the bonds that set it.", "A null Seebeck coefficient at one doping is where the Fermi level would lie over 0.5 eV beyond the gap, which wasn't calculated.", "The highest power factor is sought among the dopings of 10¹⁷ to 10²¹ per cm³ that give the coefficient the carriers' own sign, and leave the Fermi level within 0.5 eV of the gap. At 300, 600 and 900 K it is still rising at one of those limits. At 300 and 600 K its coefficient is under 100 μV/K in size, so the carriers' own conduction of heat would leave a poor thermoelectric."]}, "run_times": {"this_property": ["r²SCAN+SOC single point with band energies, 4 runs (9 atoms, 243 k-points): from 34 s (bands at 58 k-points) to 81 s (bands at 236 k-points) on 16 vCPUs, summing to 3.3 min.", "BoltzTraP2, band interpolation and Boltzmann transport (9 atoms, 6 bands, 554 irreducible k-points): 21 s on 4 vCPUs (AMD EPYC).", "BoltzTraP2, band interpolation and search for valleys (9 atoms, 6 bands, 554 irreducible k-points): 17 s on 4 vCPUs (AMD EPYC).", "Together these used 56 vCPU-minutes."]}}